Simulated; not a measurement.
{"material": "amorphous ZrO₂", "defect": "Cr in place of Zr", "method": "These results are calculated by density functional theory, in the hybrid HSE06 unless a key names another functional. The film is modelled by 6 periodic cells, with no surface, which were chosen from 12 for a low energy and a wide gap. First the learned potential PET-MAD-S 1.6 quenched them from the melt at about 70 K/ps, with springs to keep hot anions from pairing. r²SCAN then aged each by keeping whichever of over 100 local disturbances lowered it, and r²SCAN+rVV10 relaxed it to zero stress. Plain r²SCAN then relaxed its atoms once more. Each site is a random Zr atom of a cell. The film only relaxes about the defect, and isn't melted or annealed with it, so an impurity that was there during growth may be bonded otherwise. Our plane-wave PAW DFT code relaxed each charge at fixed volume and spin, first in r²SCAN (500 eV) from distorted starts and from the neighbouring charges' structures, and then in HSE06 (450 eV) from the best of those, and at some sites also from the bond that two holes make in the cell with nothing added, at Γ. Spin–orbit coupling and zero-point motion are left out. Charged cells have Kumagai and Oba's correction, and vertical levels that of Gake et al., both in our own code, with the film's dielectric constants from perturbation theory in r²SCAN, at Γ in one to three of its cells. A carrier that is trapped away from the defect gets a point charge of its own, even in a neutral cell. Where such a neutral has one pair and no spin, the defect's point charge is shifted by the dipole of the ions' moves. With a distant carrier the correction is rough, and can be off by more than the error stated below.", "known_error": "In our tests, mostly on vacancies, H and main-group guests in oxides and nitrides, a site's thermodynamic level in HSE06 moved by 0.05 eV in VASP at the same structures (root mean square), by 0.2 in a cell four times as large, and by 0.2 with 60% more starts, which moved a mean of six sites by 0.1. Most hardly moved, and a few by 1 eV or more. Those starts moved HSE06's vertical levels by 0.4 eV, and formation energies in both HSE06 and r²SCAN by 0.2, apart from two sites in Si₃N₄. Where we compared them, HSE06's gaps of such cells lay from about 1.5 eV under measured ones (SiO₂ and AlN) to about 1 over (Nb₂O₅), so whether a level near an edge is in a real film's gap isn't settled.", "check_against_measurements": "In HSE06, eleven vertical levels in amorphous oxides were 0.9 eV from measured absorption, photoemission and detrapping energies (root mean square), which misses our bar of 0.6, though an absorption also has the attraction that these leave out. The error in a change was 1.2 eV, against 2.1 for predicting none. HSE06's thermodynamic levels in two silicate glasses failed against redox potentials in melts: under 80% of pairs were in order, and changes were worse than predicting none. A melt compensates each charge and these cells don't, and the errors follow the defect's charge, by about 1 eV for each unit.", "definitions": "A level is the Fermi level at which two relaxed charges are equal in energy, whatever barrier lies between them. A vertical level keeps the atoms of its first charge, and has no attraction between electron and hole. Each method's edges are its own highest filled and lowest empty levels of the same cell with nothing added. They can be tail states, and they and the film's own traps can lie on the miscoordinated atoms that a fast quench leaves. U is the level at which a charge gains an electron less that at which it loses one. It is given only at sites where every carrier is on or beside the defect, and the spin on the Cr changes in both steps with no bond between anions made or broken, so its mean needn't be the difference of the mean levels. A carrier counts as spread if under about half of it lies in a sphere of 15 atoms' volume. So small a cell can't hold a shallow, hydrogen-like state. A state with no unpaired electron is spin-restricted. Each method has its own state of each charge, which is the lowest that it found before any correction, except that one with a spread carrier has to be 0.7 eV lower to count, and one with a carrier trapped elsewhere 0.5 eV. Charges that weren't tried can be lower, as the film itself can trap further carriers. A bond is any contact within 0.45 Å of the covalent radii's sum that no third atom bridges at over 80°. But two cations, or two anions, that have two N or O neighbours in common count as bonded only if they share a filled orbital near the gap. Formation energies have the Fermi level at the method's own valence edge, and exchange atoms with bcc Cr and ω-Zr. They leave out what the glass itself gained, where undoing the defect shows a gain. If the Cr held all the change, its formal valence would be the charge plus 4. An atom's spin or share is that in its Voronoi cell. Where a state lists contacts between the film's cations, two that have an N or O neighbour in common appear only if they share a filled orbital near the gap. A real bond can be missing from that list.", "charges_tried": ["+2", "+1", "0", "−1", "−2"], "site": "1 of 6", "place_angstrom": [7.3, 1.0, 2.21], "bonds_of_the_Zr_that_was_there_in_r2scan": "O at 2.06, O at 2.08, O at 2.08, O at 2.10, O at 2.17, O at 2.21 Å", "the_host_cells_atoms_by_number_of_bonds_in_r2scan": {"O": {"2": 1, "3": 48, "4": 23}, "Zr": {"5": 1, "6": 12, "7": 23}}, "structure_before_relaxing_made_from_the_r2scan_host": {"lattice_angstrom": [[10.781, -0.243, 0.271], [-0.239, 11.402, 0.036], [0.272, 0.034, 10.858]], "positions_angstrom": {"O1": [11.08, 0.84, 10.55], "O2": [0.97, 1.37, 7.25], "O3": [10.12, 6.13, 8.56], "O4": [5.57, 4.63, 1.1], "O5": [1.54, 9.35, 1.35], "O6": [9.0, 8.12, 9.72], "O7": [5.75, 11.24, 7.45], "O8": [2.54, 5.81, 5.42], "O9": [9.94, 6.13, 0.72], "O10": [10.01, 3.56, 1.99], "O11": [0.52, 10.02, 9.43], "O12": [8.1, 4.27, 5.64], "O13": [11.04, 8.69, 3.85], "O14": [5.45, 4.95, 3.89], "O15": [10.36, 9.97, 7.36], "O16": [4.99, 7.62, 0.93], "O17": [-0.52, 7.84, 6.15], "O18": [5.62, 1.86, 1.36], "O19": [8.41, 4.07, 10.84], "O20": [6.07, 11.73, 3.92], "O21": [2.15, 5.17, 8.2], "O22": [10.06, 2.67, 4.63], "O23": [7.68, 6.67, 6.72], "O24": [0.89, 3.88, 10.21], "O25": [4.41, 1.62, 6.08], "O26": [2.54, 5.73, 0.32], "O27": [3.29, 10.88, 4.7], "O28": [9.12, -0.2, 4.6], "O29": [1.23, 0.35, 2.14], "O30": [2.76, -0.11, 10.47], "O31": [3.28, 3.02, 0.6], "O32": [5.83, 7.79, 3.59], "O33": [5.27, 1.02, 9.83], "O34": [-0.43, 5.56, 4.37], "O35": [0.93, 6.89, 2.11], "O36": [8.14, 5.87, 2.97], "O37": [4.39, 6.22, 8.71], "O38": [1.71, 8.08, 8.19], "O39": [9.53, 9.22, 1.45], "O40": [6.79, 6.54, 9.44], "O41": [3.18, 8.34, 5.77], "O42": [7.19, 1.91, 5.92], "O43": [7.02, 2.24, 8.62], "O44": [8.09, 4.61, 8.17], "O45": [1.83, 4.36, 2.76], "O46": [7.95, 9.43, 6.35], "O47": [5.34, 3.95, 9.29], "O48": [3.11, 2.7, 8.68], "O49": [8.62, 0.52, 7.54], "O50": [9.14, 12.41, 2.06], "O51": [3.34, 8.42, 10.37], "O52": [5.46, 3.86, 6.73], "O53": [7.6, 7.27, 0.99], "O54": [1.35, 13.51, 4.16], "O55": [4.26, 8.84, 8.1], "O56": [7.71, 1.47, 0.09], "O57": [8.6, 8.17, 4.15], "O58": [2.2, 3.26, 6.22], "O59": [4.01, -0.4, 2.04], "O60": [6.9, -1.09, 1.78], "O61": [2.76, 11.06, 7.49], "O62": [4.19, 2.66, 3.62], "O63": [8.66, 10.75, 9.94], "O64": [9.89, 2.33, 8.91], "O65": [3.8, 6.16, 2.57], "O66": [6.35, 9.64, 9.93], "O67": [5.17, 6.74, 6.21], "O68": [7.3, 2.79, 3.3], "O69": [0.91, -0.24, 4.74], "O70": [3.38, 8.62, 3.16], "O71": [10.54, 3.9, 6.92], "O72": [5.75, 9.67, 5.21], "Zr73": [6.19, 6.28, 2.16], "Zr74": [4.95, 2.17, 7.93], "Zr75": [7.76, 9.18, 0.33], "Zr76": [7.16, 0.15, 9.12], "Zr77": [3.02, 6.83, 7.28], "Zr78": [8.75, 6.02, 10.06], "Zr79": [9.77, 7.43, 2.54], "Zr80": [0.27, 10.77, 0.55], "Zr81": [10.62, 0.96, 3.77], "Zr82": [2.57, 9.82, 9.11], "Zr83": [2.13, -1.22, 3.24], "Zr84": [5.73, 3.05, 4.8], "Zr85": [5.13, 9.99, 3.16], "Zr86": [10.4, 0.12, 8.64], "Zr87": [6.22, 5.5, 7.68], "Zr88": [3.86, 4.08, 2.33], "Zr89": [1.07, 3.33, 8.03], "Zr90": [9.64, 2.4, 0.26], "Zr91": [5.27, 7.92, 9.79], "Zr92": [7.38, -0.11, 5.74], "Zr93": [3.96, 6.89, 4.46], "Zr94": [7.01, 7.96, 5.35], "Zr95": [8.51, 2.8, 7.26], "Zr96": [2.76, 7.63, 1.37], "Zr97": [10.51, 8.19, 8.39], "Zr98": [3.4, 4.5, 9.7], "Zr99": [1.14, 4.1, 4.72], "Zr100": [0.68, 5.1, 1.08], "Zr101": [4.07, 1.07, 11.47], "Zr102": [4.12, 10.05, 6.43], "Zr103": [8.82, 4.11, 3.72], "Zr104": [6.63, 3.13, 10.69], "Zr105": [2.4, 1.22, 5.74], "Zr106": [9.49, 5.68, 6.56], "Zr107": [9.9, 9.42, 5.4], "Cr108": [7.3, 1.0, 2.21]}}, "gap_in_hse06_ev": 5.28, "gap_in_r2scan_ev": 4.11, "levels": [{"charges": "+2/+1", "above_valence_edge_in_hse06_ev": null, "below_conduction_edge_in_hse06_ev": null, "notes_on_hse06": ["Here there is no value, as at charge +1 two holes may do better in the bond that they make in the cell with nothing added, which the search didn't settle."]}, {"charges": "+1/0", "above_valence_edge_in_hse06_ev": null, "below_conduction_edge_in_hse06_ev": null, "notes_on_hse06": ["Here there is no value, as at charge +1 two holes may do better in the bond that they make in the cell with nothing added, which the search didn't settle."]}, {"charges": "0/−1", "above_valence_edge_in_hse06_ev": 1.73, "below_conduction_edge_in_hse06_ev": 3.55, "above_valence_edge_in_r2scan_ev": 1.38}, {"charges": "−1/−2", "above_valence_edge_in_hse06_ev": 3.61, "below_conduction_edge_in_hse06_ev": 1.67, "above_valence_edge_in_r2scan_ev": 3.18}, {"charges": "+2/0", "above_valence_edge_in_hse06_ev": 1.51, "below_conduction_edge_in_hse06_ev": 3.77, "above_valence_edge_in_r2scan_ev": 0.63, "notes_on_hse06": ["Here a carrier lies mainly on the film's atoms beyond the defect's first neighbours at charge +2, in a trap that the film has anyway or that the defect made."]}], "vertical_levels": [{"from_charge": "0", "to_charge": "+1", "above_valence_edge_in_hse06_ev": 0.0, "below_conduction_edge_in_hse06_ev": 5.28}, {"from_charge": "0", "to_charge": "−1", "above_valence_edge_in_hse06_ev": 3.13, "below_conduction_edge_in_hse06_ev": 2.15}, {"from_charge": "−1", "to_charge": "0", "above_valence_edge_in_hse06_ev": 0.52, "below_conduction_edge_in_hse06_ev": 4.76}, {"from_charge": "−1", "to_charge": "−2", "above_valence_edge_in_hse06_ev": 5.31, "below_conduction_edge_in_hse06_ev": -0.03, "notes_on_hse06": ["Here it lies within the conduction band."]}, {"from_charge": "−2", "to_charge": "−1", "above_valence_edge_in_hse06_ev": 1.96, "below_conduction_edge_in_hse06_ev": 3.32}], "u_by_charge_in_hse06_ev": {"−1": 1.87}, "states_in_hse06": [{"charge": "+2", "unpaired_electrons": 2, "carriers": "some trapped elsewhere in the film", "lowest_of_the_charges_tried_at_fermi_levels": "unknown, as one charge has no reliable energy", "formation_energy_in_r2scan_ev": 4.05, "correction_included_in_hse06_ev": 0.05, "bonds_of_the_added_Cr": "O at 1.81, O at 1.86, O at 1.92, O at 1.97, O at 2.10, O at 2.14 Å", "new_bonds_between_anions": ["O14–O36 at 1.46 Å"], "atoms_with_most_spin": [{"atom": "Cr108", "spin": 2.0}], "trapped_pairs": [{"what": "two holes, in a new bond", "mainly_on": [{"atom": "O14", "from_the_added_atom_angstrom": 4.6, "bonds": "O at 1.46, Zr at 2.21, Zr at 2.38 Å"}, {"atom": "O36", "from_the_added_atom_angstrom": 4.9, "bonds": "O at 1.46, Zr at 2.20, Zr at 2.28, Zr at 2.51 Å"}]}], "other_minima": [{"uncorrected_energy_over_this_in_hse06_ev": 0.93, "unpaired_electrons": 0, "carriers": "on or beside the defect"}, {"uncorrected_energy_over_this_in_hse06_ev": 0.98, "unpaired_electrons": 2, "carriers": "on or beside the defect"}, {"uncorrected_energy_over_this_in_hse06_ev": 1.1, "unpaired_electrons": 0, "carriers": "on or beside the defect"}, {"uncorrected_energy_over_this_in_hse06_ev": 1.14, "unpaired_electrons": 2}], "unpaired_electrons_tried_in_either_method": [0, 2], "starts": {"HSE06": 6, "r²SCAN": 15}, "largest_force_ev_per_angstrom": 0.029, "relaxed_positions_of_atoms_that_moved_over_0.15_angstrom": {"O5": [1.32, 9.17, 1.41], "O7": [5.87, 11.06, 7.39], "O9": [9.98, 6.28, 0.88], "O12": [8.09, 4.05, 5.61], "O13": [11.35, 8.66, 4.06], "O14": [6.15, 5.21, 3.93], "O20": [6.29, 11.83, 3.78], "O23": [7.59, 6.57, 6.46], "O26": [2.62, 5.6, 0.41], "O27": [3.46, 10.92, 4.65], "O28": [9.29, -0.26, 4.69], "O32": [5.79, 7.91, 3.46], "O35": [1.15, 6.78, 2.19], "O36": [7.45, 5.79, 3.63], "O39": [9.55, 9.41, 1.4], "O46": [8.04, 9.29, 6.16], "O50": [8.89, 12.49, 2.23], "O57": [8.87, 8.11, 3.92], "O62": [4.33, 3.22, 3.76], "O65": [3.91, 6.09, 2.67], "O67": [5.01, 6.71, 6.18], "O72": [5.86, 9.7, 5.09], "Zr73": [6.03, 6.34, 2.04], "Zr79": [10.36, 7.81, 2.45], "Zr83": [2.25, -1.13, 3.29], "Zr84": [5.97, 3.02, 4.85], "Zr88": [3.66, 4.08, 2.19], "Zr92": [7.51, -0.2, 5.71], "Zr93": [3.88, 7.05, 4.48], "Zr94": [7.21, 7.87, 5.0], "Zr107": [10.04, 9.38, 5.46]}}, {"charge": "+1", "unpaired_electrons": 1, "carriers": "on or beside the defect", "lowest_of_the_charges_tried_at_fermi_levels": "unknown, as one charge has no reliable energy", "bonds_of_the_added_Cr": "O at 1.66, O at 1.70, O at 1.71, O at 1.74 Å", "atoms_with_most_spin": [{"atom": "Cr108", "spin": 1.0}], "other_minima": [{"uncorrected_energy_over_this_in_hse06_ev": 0.48, "unpaired_electrons": 1, "carriers": "some trapped elsewhere in the film"}], "unpaired_electrons_tried_in_either_method": [1, 3], "starts": {"HSE06": 2, "r²SCAN": 13}, "largest_force_ev_per_angstrom": 0.047, "relaxed_positions_of_atoms_that_moved_over_0.15_angstrom": {"O1": [10.88, 0.77, 10.71], "O18": [5.87, 1.68, 1.45], "O20": [6.24, 11.78, 3.8], "O29": [1.02, 0.29, 2.17], "O31": [3.43, 2.95, 0.63], "O50": [8.53, 12.45, 2.33], "O56": [7.74, 1.51, -0.19], "O60": [6.83, -1.38, 1.76], "O68": [7.18, 2.87, 3.33], "Zr90": [9.56, 2.45, 0.13], "Cr108": [7.15, 1.33, 2.5]}}, {"charge": "0", "unpaired_electrons": 2, "carriers": "on or beside the defect", "lowest_of_the_charges_tried_at_fermi_levels": "unknown, as one charge has no reliable energy", "formation_energy_in_r2scan_ev": 5.31, "bonds_of_the_added_Cr": "O at 1.78, O at 1.85, O at 1.86, O at 1.98, O at 2.20, O at 2.20 Å", "atoms_with_most_spin": [{"atom": "Cr108", "spin": 1.98}], "unpaired_electrons_tried_in_either_method": [0, 2], "starts": {"HSE06": 2, "r²SCAN": 10}, "largest_force_ev_per_angstrom": 0.012, "relaxed_positions_of_atoms_that_moved_over_0.15_angstrom": {"O1": [10.96, 0.78, 10.68], "O20": [6.24, 11.81, 3.76], "O50": [8.81, 12.46, 2.24]}}, {"charge": "−1", "unpaired_electrons": 3, "carriers": "on or beside the defect", "lowest_of_the_charges_tried_at_fermi_levels": "unknown, as one charge has no reliable energy", "formation_energy_in_r2scan_ev": 6.69, "correction_included_in_hse06_ev": 0.17, "bonds_of_the_added_Cr": "O at 1.98, O at 1.98, O at 2.02, O at 2.02, O at 2.08, O at 2.19 Å", "atoms_with_most_spin": [{"atom": "Cr108", "spin": 2.83}], "other_minima": [{"uncorrected_energy_over_this_in_hse06_ev": 0.06, "unpaired_electrons": 3}], "unpaired_electrons_tried_in_either_method": [1, 3], "starts": {"HSE06": 2, "r²SCAN": 11}, "largest_force_ev_per_angstrom": 0.024, "relaxed_positions_of_atoms_that_moved_over_0.15_angstrom": {"O20": [6.22, 11.78, 3.84], "Zr85": [5.2, 10.14, 3.11]}}, {"charge": "−2", "unpaired_electrons": 4, "carriers": "on or beside the defect", "lowest_of_the_charges_tried_at_fermi_levels": "unknown, as one charge has no reliable energy", "formation_energy_in_r2scan_ev": 9.88, "correction_included_in_hse06_ev": 0.47, "bonds_of_the_added_Cr": "O at 1.95, O at 2.05, O at 2.13, O at 2.17, O at 2.42 Å", "atoms_with_most_spin": [{"atom": "Cr108", "spin": 3.71}], "unpaired_electrons_tried_in_either_method": [0, 2, 4], "starts": {"HSE06": 1, "r²SCAN": 12}, "largest_force_ev_per_angstrom": 0.023, "relaxed_positions_of_atoms_that_moved_over_0.15_angstrom": {"O1": [11.2, 0.88, 10.39], "O14": [5.96, 5.42, 4.12], "O18": [5.25, 2.22, 1.37], "O22": [10.22, 2.68, 4.47], "O25": [4.25, 1.33, 6.36], "O29": [1.48, 0.33, 2.15], "O31": [2.99, 2.97, 0.56], "O32": [5.86, 7.95, 3.53], "O36": [8.4, 5.89, 2.87], "O50": [9.67, 12.19, 1.86], "O56": [7.68, 1.61, 0.36], "O61": [2.51, 10.84, 7.44], "O62": [4.35, 3.2, 3.84], "O63": [8.61, 10.88, 10.0], "O65": [3.89, 6.06, 2.66], "O68": [7.37, 2.92, 3.25], "Zr80": [0.26, 10.93, 0.59], "Zr84": [6.06, 3.45, 4.78], "Zr88": [3.85, 3.99, 2.13], "Zr103": [8.95, 4.12, 3.65], "Cr108": [7.17, 1.04, 2.27]}}]}